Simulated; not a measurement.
{"formula": "FrFeCr2O8", "space_group": "P-3", "property": "altermagnetism and spin splitting", "method": {"name": "r²SCAN+U (U = 2.5 eV on Fe and 1 eV on Cr)", "program": "dft", "known_error": "Its classing of a given order agreed with a second analysis for all 137 antiferromagnets in our tests, so it is as sure as the calculated order and structure."}, "notes": ["These values belong to the calculated collinear order, which may well not be the real one, and another order would have others.", "The values leave out spin–orbit coupling.", "The remaining notes are on the crystal's structure and ground state.", "Nearly all the compounds of Fr from which the hull is built are copies of like elements' compounds, so a missing competing phase is likelier than usual.", "In our tests on oxides, the gap in r²SCAN with a U missed measured ones by 0.5 eV on average, and was about as often too wide as too narrow.", "r²SCAN+U can choose the wrong magnetic order, or give one to a crystal that really has none."], "values": {"is_altermagnet": false, "largest_spin_moment_within_a_sphere_μB": 4.0}, "structure": {"cell": {"a": 5.327, "c": 8.423}, "sites": [["Fr", "1a", 0, 0, 0], ["Fe", "1b", 0, 0, 0.5], ["Cr", "2d", "1/3", "2/3", 0.3006], ["O", "2d", "1/3", "2/3", 0.1102], ["O", "6g", 0.0923, 0.3379, 0.3614]], "relaxed_in": "r²SCAN+U (U = 2.5 eV on Fe and 1 eV on Cr)", "starting_structure": "a guess, made by putting other elements into another crystal's structure, with its cell estimated from like compounds, by learned potentials and a fit to DFT's volumes"}, "ground_state": {"method": "r²SCAN+U", "program": "dft", "energy_above_hull_meV_per_atom": 0, "magnetic_order": "antiferromagnetic"}, "notes_on_the_results": {"notes": ["In the calculated order, spins are opposed in 2/3 of the Fe–Fe pairs at 5.33 Å. The real crystal's pattern can be another.", "It isn't an altermagnet, since a translation takes one spin's atoms to the other's, which makes the two spins' bands the same at every k-point. None of the orders that were searched is one."]}}